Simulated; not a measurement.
{"formula": "LiB3O5", "space_group": "Pna2_1", "property": "relaxed structure and formation energy", "method": {"name": "r²SCAN", "program": "dft", "known_error": "On oxides and halides in our tests, it missed measured formation enthalpies by 0.07 eV per atom and volumes by 1% on average. Its competing phases and elements may have used any of our builds. Put on one zero, their energies agreed within 0.13 meV per atom in nine of ten, but about one magnetic run in fifty ended in another state."}, "notes": ["A learned potential took the relaxation's first steps, and DFT finished it. No distortion of lower symmetry was looked for, except any that an order of spins or orbitals brings, so the crystal may be unstable against one.", "The hull is built from a list of measured and predicted phases of these elements, in the same method. Most of those were relaxed by a learned potential and then loosely by DFT, which in a few left the potential's cell as it was.", "A label such as B1 counts that element's sites, in the structure's order.", "The formation energy is relative to bcc Li, α-rhombohedral B and O₂ molecules.", "Our list of phases has no other structure of this formula, so none was compared.", "The gap in r²SCAN is typically 20 to 30% too narrow, by our tests."], "structure": {"cell": {"a": 8.383, "b": 7.346, "c": 5.188}, "sites": [["Li", "4a", 0.0826, 0.0685, 0], ["B", "4a", 0.0093, 0.6647, 0.1368], ["B", "4a", 0.1575, 0.7486, 0.7591], ["B", "4a", 0.195, 0.4422, 0.9407], ["O", "4a", 0.0589, 0.7986, 0.963], ["O", "4a", 0.0854, 0.5033, 0.1412], ["O", "4a", 0.1164, 0.2941, 0.7934], ["O", "4a", 0.1601, 0.8733, 0.5637], ["O", "4a", 0.2405, 0.5901, 0.7596]], "relaxed_in": "r²SCAN", "before_relaxation": {"source": "a measured one from the Crystallography Open Database", "space_group": "Pna2_1", "cell": {"a": 8.444, "b": 7.378, "c": 5.142}, "sites": [["Li", "4a", 0.0872, 0.0667, 0], ["B", "4a", 0.0097, 0.6643, 0.1448], ["B", "4a", 0.1571, 0.7485, 0.7651], ["B", "4a", 0.1943, 0.4432, 0.9481], ["O", "4a", 0.0581, 0.7978, 0.9694], ["O", "4a", 0.0865, 0.5044, 0.152], ["O", "4a", 0.1161, 0.2954, 0.8008], ["O", "4a", 0.1613, 0.8748, 0.5707], ["O", "4a", 0.2388, 0.5903, 0.7646]]}}, "values": {"formation_energy_eV_per_atom": -2.587, "energy_above_hull_meV_per_atom": 0, "cohesive_energy_eV_per_atom": 6.4, "band_gap_eV": 7.17, "gap_is_direct": true, "least_direct_gap_eV": 7.17, "density_g_per_cm3": 2.48, "volume_Å3_per_atom": 8.88, "magnetic_order": "none", "dimensions_of_bonding": 3, "is_polar": true, "nearest_neighbours_Å": {"B–O": 1.35, "Li–O": 1.99}, "neighbours": {"Li": "4 O at 1.99 to 2.11 Å [LiO₄, with angles of 93 to 142°; 1 more O at 2.76 Å]", "B1 and B2": "3 O at 1.35 to 1.40 Å", "B3": "4 O (2 at 1.46, 1 at 1.48 and 1 at 1.49 Å)", "O1, O3, O4 and O5": "2 B at 1.36 to 1.49 Å (119 to 125° apart) and 1 Li at 1.99 to 2.11 Å", "O2": "2 B at 1.35 and 1.46 Å (124° apart)"}, "shortest_distances_of_other_pairs_Å": {"Li–Li": 3.11}, "lowest_mixture_of_other_formulas": [{"formula": "Li3B7O12", "space_group": "P-1", "share_of_atoms": 0.815, "formation_energy_eV_per_atom": -2.594, "structure_is_from": "the Materials Project"}, {"formula": "B2O3", "space_group": "P3_121", "share_of_atoms": 0.185, "formation_energy_eV_per_atom": -2.544, "structure_is_from": "the Materials Project"}], "energy_above_that_mixture_meV_per_atom": -2}, "measured": ["Measured at 293 K: a = 8.444 Å, b = 7.378 Å and c = 5.142 Å (Acta Crystallographica B, 1997; COD 2101954). The relaxed volume is 0.3% smaller. In the measured cell, the relaxed fractional coordinates put every atom within 0.06 Å of its measured place.", "Measured: band gap 7.78 eV (298 K, direct).", "Measured: band gap 7.75 eV (298 K, direct).", "Measured: density 2.47 g/cm³ (298 K).", "Measured: density 2.47 g/cm³ (single crystal, X-ray density, X-ray diffraction).", "Measured: density 2.475 g/cm³ (orthorhombic, single crystal).", "Measured: formation enthalpy -1113.7 kcal/mol for Li2B6O10 (polycrystal, 298 K, solution calorimetry).", "Measured: formation enthalpy -2335.9 kJ/mol (orthorhombic, 298 K).", "Measured: optical gap 8.0 eV (single crystal, absorption edge at 155 nm).", "Measured: volume 9.02 Å³/atom (148 K, diffraction).", "Measured: volume 8.98 Å³/atom (173 K, diffraction)."], "notes_on_the_results": {"notes": ["Through its 4 O, Li shares corners with 8 B. Through its 3 O, B1 shares corners with 2 Li and 3 B (B–O–B 119 to 124°). Through its 3 O, B2 shares corners with 3 Li and 3 B (B–O–B 119 to 125°). Through its 4 O, B3 shares corners with 3 Li and 4 B (B–O–B 119 to 125°).", "The relaxed crystal is itself among the listed phases, one from the Materials Project, and the Materials Project or the COD lists a sample in its space group.", "No moments survive from a start with parallel spins.", "The band gap is direct, at Γ."]}, "run_times": {"relaxation_and_ground_state": ["The learned potential PET-MAD, first guess at the structure, which DFT may not use (36 atoms): 16 s on 4 vCPUs (Intel Xeon).", "r²SCAN single point, 2 runs (36 atoms): 12 s (45 k-points, spin-polarised) and 13 s (120 k-points) on 16 vCPUs (AMD EPYC).", "r²SCAN relaxation (36 atoms, 45 k-points, 6 steps): 15 s on 16 vCPUs (AMD EPYC).", "r²SCAN single point with band energies, 2 runs (36 atoms, 45 k-points): 8 s (bands at 9 k-points) and 21 s (bands at 64 k-points) on 16 vCPUs (AMD EPYC).", "Together these used 19 vCPU-minutes."]}}